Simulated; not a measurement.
{"formula": "Al2O3", "space_group": "R-3c", "property": "point defect", "of": {"defect": "S on O's site"}, "method": {"name": "r²SCAN supercell at one k-point, searched from several starting structures in PBEsol, corrected for its size, and set against HSE06's band edges, with the energies of the states that are stable or nearly so from a larger supercell of 190 atoms", "program": "VASP 6.6.1, with our DFT code for the band edges and the permittivity, and pydefect 0.10.1 for the correction", "known_error": "This sort of defect wasn't checked systematically, but donors' levels deeper than 0.1 eV were 0.4 eV from measured ones on average, and anion vacancies' 0.6 eV; formation energies were 0.5 eV off for Schottky and Frenkel pairs, nearly all in halides, and a like calculation of neutral oxygen vacancies was 0.8 eV off; those tests had no larger supercell."}, "notes": ["Charges from +4 to −2 were calculated, in a supercell of 80 atoms whose images lie 9.5 Å apart. There, at one mean-value k-point, away from Γ, VASP relaxed 35 defect structures with PBEsol, and then, with r²SCAN, the best at each charge that the defect held. A relaxation stops, often at its first step in the second functional, once it is predicted to gain under 4 meV more in the first or 8 meV in the second, and that gain is counted. One that runs out of steps may have up to 50 meV left. The size correction (after Kumagai and Oba) uses a static permittivity of 9.3 to 11.3 by axis.", "The remaining notes are on the crystal's structure and ground state.", "The gap in r²SCAN is typically 20 to 30% too narrow, by our tests."], "structure": {"cell": {"a": 4.759, "c": 12.995}, "sites": [["Al", "12c", 0, 0, 0.1481], ["O", "18e", 0.3064, 0, 0.25]], "relaxed_in": "r²SCAN", "starting_structure": "a measured one from the Crystallography Open Database"}, "values": {"host_band_gap_eV": 8.09, "stable_charges": [4, 2, 1, 0], "further_charges_may_be_stable": true, "transition_levels": [{"charges": "+4/+2", "above_valence_band_eV": 1.16, "below_conduction_band_eV": 6.93}, {"charges": "+2/+1", "above_valence_band_eV": 1.66, "below_conduction_band_eV": 6.44}, {"charges": "+1/0", "above_valence_band_eV": 2.0, "below_conduction_band_eV": 6.09}], "formation_energy_with_fermi_level_at_valence_band_top_eV": {"+4": -2.4, "+3": -0.97, "+2": -0.07, "+1": 1.59, "0": 3.58}, "formation_energy_with_fermi_level_in_mid_gap_eV": 3.58, "growth_for_these_energies": {"favours_the_defect": "most", "chemical_potentials_from_elements_at_0_K_eV": {"S": 0.0, "O": -3.44}, "in_equilibrium_with": ["solid Al₂S₃ from the Materials Project"]}, "unpaired_electrons": {"+4": 0, "+2": 0, "+1": 1, "0": 0}, "capture_of_a_carrier": {"charge_before": 1, "captures": "electron", "zero_phonon_line_eV": 6.09, "relaxation_energy_eV": 1.13, "mean_phonon_energy_meV": 81, "huang_rhys_factor": 14.1, "classical_barrier_to_nonradiative_capture_eV": 5.42, "emission_peak_if_radiative_eV": 4.96, "emission_width_at_300_K_eV": 0.74}}, "ground_state": {"method": "r²SCAN", "program": "our DFT code", "energy_above_hull_meV_per_atom": 0, "magnetic_order": "none"}, "notes_on_the_results": {"notes": ["Aligned by the mean electrostatic potential, HSE06's valence-band top lies 0.89 eV below r²SCAN's, and its conduction-band bottom 0.05 eV above r²SCAN's, whose gap is 7.16 eV with the supercell's settings. Unless it is said below, a deep level stays put while those edges move, so its depth changes by that edge's shift.", "With r²SCAN, VASP also relaxed the states that are stable or nearly so in a larger supercell, of 190 atoms whose images lie 12.7 Å apart, and corrected them likewise. That changed their energies by −0.01 eV at +4, −0.05 eV at +3, −0.04 eV at +2, −0.07 eV at +1 and −0.08 eV at 0. The results include those changes, while the structures, the relaxation that follows a capture and any other state's energy are the first cell's. Counting from the valence-band top, the first cell alone gave (+4/+2) at 1.18 eV; (+2/+1) at 1.69 eV; (+1/0) at 2.01 eV.", "The level (+4/+2) takes more than one electron at once (negative U), and there the charge +3 lies 0.26 eV higher.", "At a charge of 0, it has 4 Al at 2.09 to 2.18 Å, where O had 4 Al at 1.86 to 1.97 Å. At a charge of +1, with one unpaired electron and 56% of the atoms' spin on one S, it has 4 Al at 2.11 to 2.27 Å, where O had 4 Al at 1.86 to 1.97 Å. At a charge of +2, it has 1 O at 1.75 Å, where O had 4 Al at 1.86 to 1.97 Å, and lies 0.4 Å off the site. At a charge of +4, it has 2 O at 1.62 Å, where O had 4 Al at 1.86 to 1.97 Å, and lies 1.3 Å off the site, and one Al atom has moved 1.2 Å away from the defect's site.", "At a charge of +1 the defect can capture an electron from the conduction-band bottom, which frees 6.09 eV. The atoms then move, by 1.1 amu^½ Å in mass-weighted distance, and give 1.13 eV to phonons, so the emission peaks at 4.96 eV. Of that relaxation, 0.49 eV is the correction for the cell's size, mostly for the ions' polarisation beyond it. The motion and its forces are only those within the cell. By the forces that set off that motion, the phonons' mean energy is 81 meV, and so the Huang–Rhys factor is 14. That makes the band 0.71 eV wide at half its height in the cold, and 0.74 eV at 300 K. The two states' parabolas cross 5.4 eV up, which is the classical barrier to capture without light. Any error in HSE06's gap passes into these energies. Stiff modes rule the phonons' mean energy, so the Huang–Rhys factor is a lower bound. In our tests in GaN, this method's emission peaks were 0.15 to 0.9 eV too low.", "O₂ is taken as no richer than at 1000 K and 1 bar, and all else is at 0 K. With the Fermi level less than 0.60 eV above the valence-band top its energy is below zero, so it would form until it had pushed the Fermi level back.", "The size correction reaches 3.9 eV in the first supercell, so the energy at a charge of +4 and +3 is less sure. No charge more positive than +4 was calculated, though it may reach one, so a level may be missing, and the formation energy too high. An electron that might trap itself beside it wasn't sought. Only the nearest neighbours are listed, so longer bonds may be left out. HSE06 often makes so wide a gap too narrow, by a few tenths of an eV or, in the widest, by over 2 eV, so levels may lie further from one edge or both than is given, and one just inside the true gap may be missed. The edges' error also passes into the formation energies of charged states, and of those with a shallow or localised carrier."]}, "run_times": {"this_property": ["Our DFT code, r²SCAN single point (10 atoms, 100 k-points): 6 s on 4 vCPUs (Intel Xeon).", "Our DFT code, HSE06 single point with band energies (10 atoms, 4×4×4 k-mesh, bands at 1 k-point): 9 s on 16 vCPUs (AMD EPYC).", "Our DFT code, r²SCAN single point with band energies (10 atoms, 6×6×6 k-mesh, bands at 4 k-points): 5 s on 4 vCPUs (Intel Xeon).", "Our DFT code, r²SCAN DFPT Γ-point phonons, permittivity and Born charges with their ground state (10 atoms, 100 k-points, 100-point k-mesh for the density and further k-points of its own for the field's response): 9 s on 16 vCPUs (AMD EPYC).", "pydefect, finite-size charge corrections, 43 runs: 2 to 4 s each on 4 vCPUs, summing to 1.7 min.", "Its runs, timed or not, include those on the perfect crystal, and any on an element, but not those behind its hull of competing phases."]}}